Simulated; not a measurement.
{"formula": "CaGe2O5", "space_group": "P-1", "property": "point defect", "of": {"defect": "Ca on Ge's site", "site": ["Ge", "1a", 0, 0, 0]}, "method": {"name": "r²SCAN supercell at one k-point, searched from several starting structures in PBEsol, corrected for its size, and set against HSE06's band edges", "program": "VASP 6.6.1, with our DFT code for the band edges and the permittivity, and pydefect 0.10.1 for the correction", "known_error": "This sort of defect wasn't checked systematically, but donors' levels deeper than 0.1 eV were 0.4 eV from measured ones on average, and anion vacancies' 0.6 eV, and localised holes were up to 0.8 eV too deep; formation energies were 0.5 eV off for Schottky and Frenkel pairs, nearly all in halides, and a like calculation of neutral oxygen vacancies was 0.8 eV off."}, "notes": ["The remaining notes are on the crystal's structure and ground state.", "The gap in r²SCAN is typically 20 to 30% too narrow, by our tests."], "caution": "Some of these results are doubtful; see the notes after them.", "structure": {"cell": {"a": 5.424, "b": 5.536, "c": 6.882, "alpha": 105.19, "beta": 101.96, "gamma": 106.73}, "sites": [["Ca", "2i", 0.3387, 0.6807, 0.2308], ["Ge", "1a", 0, 0, 0], ["Ge", "1b", 0, 0, 0.5], ["Ge", "2i", 0.3113, 0.6807, 0.7421], ["O", "2i", 0.068, 0.9299, 0.2459], ["O", "2i", 0.0787, 0.6851, 0.8849], ["O", "2i", 0.2597, 0.3571, 0.5812], ["O", "2i", 0.3, 0.8867, 0.589], ["O", "2i", 0.3777, 0.2346, 0.0656]], "relaxed_in": "r²SCAN", "starting_structure": "a measured one from the Crystallography Open Database"}, "values": {"host_band_gap_eV": 4.62, "stable_charges": null, "transition_levels": [{"charges": "0/-1", "above_valence_band_eV": null, "below_conduction_band_eV": null}, {"charges": "-1/-2", "above_valence_band_eV": 2.12, "below_conduction_band_eV": 2.5, "kind": "hole localised at the defect"}], "formation_energy_with_fermi_level_at_valence_band_top_eV": {"0": null, "-1": 6.02, "-2": 8.13}, "formation_energy_with_fermi_level_in_mid_gap_eV": 3.51, "growth_for_these_energies": {"favours_the_defect": "most", "chemical_potentials_from_elements_at_0_K_eV": {"Ca": -5.99, "Ge": -3.39}, "in_equilibrium_with": ["O₂ gas at 1000 K and 1 bar", "solid CaGeO₃ from the Materials Project"]}, "opposite_growth": {"chemical_potentials_from_elements_at_0_K_eV": {"Ca": -4.63, "Ge": 0.0}, "in_equilibrium_with": ["elemental Ge", "solid GeO₂ from the Materials Project"], "adds_to_formation_energy_eV": 2.03}, "unpaired_electrons": {"-1": 1, "-2": 0}, "capture_of_a_carrier": {"charge_before": -1, "captures": "electron", "zero_phonon_line_eV": 2.5, "relaxation_energy_eV": 1.31, "mean_phonon_energy_meV": 65, "huang_rhys_factor": 20.3, "classical_barrier_to_nonradiative_capture_eV": 0.27, "emission_peak_if_radiative_eV": 1.19, "emission_width_at_300_K_eV": 0.75}}, "ground_state": {"method": "r²SCAN", "program": "our DFT code", "energy_above_hull_meV_per_atom": 0, "magnetic_order": "none"}, "notes_on_the_results": {"notes": ["Charges from +2 to −2 were calculated, in a supercell of 80 atoms whose images lie 9.9 Å apart. There, at one mean-value k-point, away from Γ, VASP relaxed 16 defect structures with PBEsol, and then, with r²SCAN, the best at each charge that the defect held. A relaxation stops, often at its first step in the second functional, once it is predicted to gain under 4 meV more in the first or 8 meV in the second, and that gain is counted. One that runs out of steps may have up to 50 meV left. The size correction (after Kumagai and Oba) uses a static permittivity of 10.7 to 12.1 by axis. Of three sites it is on the one that is lowest at a charge of −2, by 0.10 and 1.03 eV in PBEsol. Its other charges were started only there, and on another site its levels may differ.", "Aligned by the mean electrostatic potential, HSE06's valence-band top lies 0.84 eV below r²SCAN's, and its conduction-band bottom 0.33 eV above r²SCAN's, whose gap is 3.46 eV with the supercell's settings. Unless it is said below, a deep level stays put while those edges move, so its depth changes by that edge's shift.", "The level (0/−1) isn't given: a further hole may well be held like the one before it, but this method can't show how deeply. At the level (−1/−2) the hole is localised on a pair of O that were 2.60 Å apart. Its energy is taken from the orbital that it empties, in the distorted cell with that orbital filled, since r²SCAN would spread it out, and moves with the valence-band top from r²SCAN to HSE06.", "At a charge of −2, it has 6 O at 2.13 to 2.28 Å, where Ge had 6 O at 1.82 to 1.97 Å. At a charge of +1, with one unpaired electron and 76% of the atoms' spin on two O, it has 6 O at 2.18 to 2.32 Å, where Ge had 6 O at 1.82 to 1.97 Å, and lies 0.6 Å off the site, and one O atom has moved 1.6 Å off its site. At a charge of −1 the defect has the localised hole. It is shared by two O, which close from 2.60 to 2.26 Å and hold 63% and 26% of its orbital.", "At a charge of −1 the defect can capture an electron from the conduction-band bottom, which frees 2.50 eV. The atoms then move, by 2.3 amu^½ Å in mass-weighted distance, and give 1.31 eV to phonons, so the emission peaks at 1.19 eV. Of that relaxation, 0.34 eV is the correction for the cell's size, mostly for the ions' polarisation beyond it. The motion and its forces are only those within the cell. By the forces that set off that motion, the phonons' mean energy is 65 meV, and so the Huang–Rhys factor is 20. That makes the band 0.69 eV wide at half its height in the cold, and 0.75 eV at 300 K. The two states' parabolas cross 0.27 eV up, which is the classical barrier to capture without light. Any error in HSE06's gap passes into these energies. Stiff modes rule the phonons' mean energy, so the Huang–Rhys factor is a lower bound. In our tests in GaN, this method's emission peaks were 0.15 to 0.9 eV too low.", "These further numbers aren't settled. By r²SCAN's own states, at +2, +1, 0, −1 and −2, without the trapped one, the metastable (0/−1) lies 0.01 eV above the valence-band top, and (+1/−1) lies 0.56 eV above the valence-band top.", "By this method a hole also traps itself in the perfect crystal, by 0.87 eV, so no more than the rest of its depth binds it to the defect. Whether a charge more positive than 0 is stable isn't known, since that turns on an energy that this method can't give.", "These numbers aren't settled, and are only for information. The charges that came out stable are +1, −1 and −2. With the Fermi level at the valence-band top, the formation energy came out at 5.33 eV at a charge of +1 and 5.81 eV or less at 0. A bound isn't a run's energy, but that of the next charge with a weakly bound carrier added. Counted from the valence-band top, the runs put the level (+1/−1) at 0.34 eV.", "O₂ is taken as no richer than at 1000 K and 1 bar, and all else is at 0 K. With the Fermi level less than 0.55 eV below the conduction-band bottom its energy is below zero, so it would form until it had pushed the Fermi level back.", "Only the nearest neighbours are listed, so longer bonds may be left out. HSE06 often makes so wide a gap too narrow, by a few tenths of an eV or, in the widest, by over 2 eV, so levels may lie further from one edge or both than is given, and one just inside the true gap may be missed. The edges' error also passes into the formation energies of charged states, and of those with a shallow or localised carrier.", "Another form of this crystal is 2 meV per atom lower, so this one may be unstable to a distortion that this supercell can't hold."]}, "run_times": {"this_property": ["Our DFT code, r²SCAN single point (16 atoms, 60 k-points): 7 s on 4 vCPUs (AMD EPYC).", "Our DFT code, HSE06 single point with band energies (16 atoms, 36 k-points, bands at 1 k-point): 27 s on 16 vCPUs (AMD EPYC).", "Our DFT code, r²SCAN single point with band energies (16 atoms, 120 k-points, bands at 4 k-points): 8 s on 16 vCPUs (AMD EPYC).", "Our DFT code, r²SCAN DFPT Γ-point phonons, permittivity and Born charges with their ground state (16 atoms, 60 k-points, 60-point k-mesh for the density and further k-points of its own for the field's response): 38 s on 16 vCPUs (AMD EPYC).", "pydefect, finite-size charge corrections, 24 runs: 2 to 3 s each on 4 vCPUs, summing to 58 s.", "Its runs, timed or not, include those on the perfect crystal, and any on an element, but not those behind its hull of competing phases."]}}